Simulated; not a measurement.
{"formula": "La2Pt4GaAl", "space_group": "P-3m1", "property": "plasma frequency and Fermi velocity", "method": {"name": "r²SCAN", "program": "The DFT code and BoltzTraP2 26.3.1", "known_error": "In our tests on 28 metals, its plasma frequencies missed the measured ones by 13% in the median and were mostly too high, most of all in the magnets Fe and FeSn, at 1.7 and 2.6 times the measured."}, "notes": ["BoltzTraP2 interpolated the bands from 365 irreducible k-points. The sums over the Fermi surface are at 300 K, without spin–orbit coupling. The plasma frequency is Drude's, unscreened. All electrons are taken to have one mean free path λ, which isn't calculated. Correlations that make electrons heavier are left out."], "values": {"plasma_frequency_eV": 4.72, "rms_fermi_velocity_1e5_m_per_s": 6.26, "resistivity_times_mean_free_path_1e-16_ohm_m2": 15.0, "lowest_plasma_frequency_eV": 4.0, "highest_plasma_frequency_eV": 5.04, "resistivity_times_mean_free_path_along_best_axis_1e-16_ohm_m2": 13.4, "resistivity_times_mean_free_path_along_worst_axis_1e-16_ohm_m2": 19.8}, "structure": {"cell": {"a": 4.377, "c": 10.027}, "sites": [["La", "2d", "1/3", "2/3", 0.2484], ["Pt", "2d", "1/3", "2/3", 0.565], ["Pt", "2d", "1/3", "2/3", 0.9338], ["Ga", "1a", 0, 0, 0], ["Al", "1b", 0, 0, 0.5]], "relaxed_in": "r²SCAN", "starting_structure": "a calculated one from the Open Quantum Materials Database"}, "ground_state": {"method": "r²SCAN", "program": "dft", "energy_above_hull_meV_per_atom": 41, "magnetic_order": "none"}, "notes_on_the_results": {"notes": ["The plasma frequency is 5.04 eV in the ab plane and 4.00 along c, with a root mean square of 4.72. On their own k-mesh, these sums have 0.45 states per eV and atom at the Fermi level.", "The resistivity times λ is 13.4 × 10⁻¹⁶ Ω m² in the ab plane and 19.8 along c, with a harmonic mean of 15.0."]}, "run_times": {"this_property": ["r²SCAN single point with band energies (8 atoms, 324 k-points, bands at 60 k-points): 20 s on 4 vCPUs (Intel Xeon).", "r²SCAN single point with band energies, 4 runs (8 atoms, 324 k-points): from 10 s (bands at 165 k-points) to 12 s (bands at 320 k-points) on 16 vCPUs (AMD EPYC), summing to 42 s.", "BoltzTraP2, band interpolation and Boltzmann transport, 3 runs (8 atoms, 4 bands): from 9 s (60 irreducible k-points) to 9 s (365 irreducible k-points) on 4 vCPUs (AMD EPYC), summing to 27 s.", "Together these used 14 vCPU-minutes."]}}